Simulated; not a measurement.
{"formula": "NdBi2O4Br", "space_group": "P4/mmm", "property": "point defect", "of": {"defect": "Bi vacancy"}, "method": {"name": "HSE06 supercell at one k-point, with the atoms held where r²SCAN left them after a search in PBEsol, and corrected for its size", "program": "VASP 6.6.1, with our DFT code for the band gap and the permittivities, and pydefect 0.10.1 for the correction"}, "notes": ["Charges from +1 to −3 were calculated, in a supercell of 64 atoms whose images lie 11.2 Å apart. There, at one mean-value k-point, away from Γ, VASP relaxed 24 defect structures with PBEsol, and then, with r²SCAN, the best at each charge that the defect held. A relaxation stops, often at its first step in the second functional, once it is predicted to gain under 4 meV more in the first or 8 meV in the second, and that gain is counted. One that runs out of steps may have up to 50 meV left. The size correction (after Kumagai and Oba) uses a static permittivity of 15 to 35 by axis.", "At a charge of −1 or above, the vacancy's holes can bond the anions around it in many ways. So further starting structures brought those anions together, or moved one towards the empty site. The most promising new structures, if any, were also relaxed in r²SCAN, and count where it finds them clearly lower. A still lower one isn't ruled out.", "Each charge's spin was chosen at a k-point that splits degenerate levels, and in PBEsol unless another came close there, so a higher one may be the true one. Only the nearest neighbours are listed, so longer bonds may be left out.", "The remaining notes are on the crystal's structure and ground state.", "Nd is calculated as trivalent, with its 4f electrons held in the core, so their moment and levels are left out. Its PAW file is pslibrary's, regenerated with an added f projector that was set by agreement with VASP.", "The gap in r²SCAN is typically 20 to 30% too narrow, by our tests.", "With spin–orbit coupling a gap in r²SCAN is usually too narrow, so it needn't be nearer the real one than the gap without.", "The ground state's values with spin–orbit coupling are our DFT code's without it, plus the changes that VASP finds in r²SCAN, since our DFT code can't add it with our PAW files that hold 4f electrons in the core."], "caution": "Some of these results are doubtful; see the notes after them.", "values": {"host_band_gap_eV": 2.14, "stable_charges": null, "transition_levels": [{"charges": "+1/-3", "above_valence_band_eV": null, "below_conduction_band_eV": null}]}, "structure": {"cell": {"a": 3.945, "c": 9.344}, "sites": [["Nd", "1a", 0, 0, 0], ["Bi", "2h", 0.5, 0.5, 0.272], ["O", "4i", 0, 0.5, 0.1571], ["Br", "1b", 0, 0, 0.5]], "relaxed_in": "r²SCAN", "starting_structure": "a measured one from the Crystallography Open Database"}, "ground_state": {"method": "r²SCAN", "program": "our DFT code", "energy_above_hull_meV_per_atom": 0, "magnetic_order_without_4f_moments": "none"}, "notes_on_the_results": {"notes": ["VASP then ran HSE06 on six of the defect's structures and on the perfect cell, with the atoms held. Those are the states that were stable in r²SCAN or might become so, and the hybrid hasn't tested any other charge. The valence-band top is the perfect cell's highest level, moved by r²SCAN's step from its k-point to the true top, and the gap of 2.1 eV is HSE06's by our DFT code. These values leave out spin–orbit coupling, which narrows the ground state's gap by 0.17 eV. The 4f electrons of Nd are held in the core, so any band edge, level or trapping that they would bring is left out.", "The study in r²SCAN has these doubts. The closed shell at a charge of −1 came out unstable beside a stable open one, from whose structure it wasn't started. So a lower form or spin of it may have been missed, and its energy and levels aren't settled. That charge may be the lowest in mid-gap, so the energy there isn't settled. The hybrid ran only on its structures, so a level beside a charge of −1 isn't settled here either.", "As the Fermi level rises through the gap, the defect's charge seems to go from +1 to −3. (+1/−3) isn't settled, and came out 1.03 eV above the valence-band top and 1.11 eV below the conduction-band bottom. It takes more than one electron at once (negative U), and there the charge 0 lies 0.02 eV higher, −1 lies 0.54 eV higher and −2 lies 0.57 eV higher.", "Counting from the valence-band top, the study from r²SCAN's energies, in the same gap, has (+1/0) at 0.94 eV; (0/−3) at 0.94 eV. Not all of that study's levels are settled.", "At a charge of −3, its 4 nearest O (at first 2.25 Å away) move about 0.35 Å outwards. At a charge of +1, with two unpaired electrons and 94% of the atoms' spin on two O, one O atom nearby moves 1.0 Å towards the site, and then has 1 O at 1.23 Å, while one other O atom moves 1.0 Å towards the site.", "At a charge of 0, HSE06 leaves a force of 2.3 eV/Å, net of any in the perfect cell, on an atom of a localised state that misses being stable by 0.02 eV, so that state might gain up to some tenths of an eV by relaxing.", "The remaining notes are on the crystal's structure and ground state.", "The ground state's band edges weren't searched for again with spin–orbit coupling, so its gap with that may be too wide."], "on_the_method": {"known_error": "This sort of defect wasn't checked systematically, but donors' levels deeper than 0.1 eV were 0.3 eV from measured ones on average, and anion vacancies' 0.5 eV."}}, "run_times": {"this_property": ["Our DFT code, r²SCAN single point, 2 runs (8 atoms): 5 s (64 k-points) and 6 s (256 k-points) on 4 vCPUs (Intel Xeon).", "Our DFT code, HSE06 single point with band energies (8 atoms, 64 k-points, bands at 1 k-point): 20 s on 16 vCPUs (Intel Xeon).", "Our DFT code, r²SCAN single point with band energies (8 atoms, 128 k-points, bands at 4 k-points): 5 s on 4 vCPUs (AMD EPYC).", "Our DFT code, r²SCAN DFPT Γ-point phonons, permittivity and Born charges with their ground state (8 atoms, 100 k-points, 400-point k-mesh for the field's response in a reduced basis, 1,176-point k-mesh for the sum of the electric susceptibility): 61 s on 16 vCPUs (AMD EPYC).", "pydefect, finite-size charge corrections, 33 runs: 2 to 6 s each on 4 vCPUs, summing to 82 s.", "Its runs, timed or not, include those on the perfect crystal, and the semilocal search for the defect's structures."]}}